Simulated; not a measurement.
{"what": "The passage of one Cs atom through monolayer h-BN with a six-atom hole (one ring) whose 6 rim atoms each carry one H.", "series": ["Metals through monolayer h-BN with a six-atom hole (one ring) whose 6 rim atoms each carry one H (the metal changes)", "Cs through openings in monolayer h-BN (the opening changes)", "Cs through sheets with a six-atom hole (one ring) whose 6 rim atoms each carry one H (the sheet changes)"], "method": "Plane-wave PAW DFT in our DFT code, with a smooth cutoff about 510 eV, Gaussian smearing of 0.01 eV, a dipole correction and a search for lower electronic states at each minimum and top. Structures, and every value that names no other method, are from r²SCAN+rVV10 on Γ alone, at its own lattice constant. The values of HSE06+rVV10, rev-vdW-DF2, RPBE are single points at those structures, and not their own minima or saddles. HSE06's rVV10 has our DFT code's own fitted damping. RPBE has no dispersion. The periodic cell is neutral, with one guest, and the sheet free-standing, with no substrate, metal film or field. Energies are static, with no zero-point or thermal terms, and with collinear spin and no spin–orbit coupling.", "search": "The learned potential PET-MAD-S 1.6 proposed the structures: it dropped the atom on up to ten spots of each face (or of one, where they're alike) and put it at 16 random places in the sheet, all within 3.5 Å of the defect's middle, and relaxed 13 ways through, of which 1 had its minima relaxed in DFT. The minima and tops given here were then relaxed in r²SCAN+rVV10, with every atom free and the cell fixed, the tops by a climbing elastic band. The atom was also dropped into the widest channel in r²SCAN+rVV10 itself. The path is the lowest over all those hops, which may be joined through copies by symmetry. Hops that looked far lower than the highest weren't climbed. No path was tried on which the atom stays behind in place of one of the sheet's, so a lower route may exist.", "lab_check": "The barriers are unchecked, as we found no measured one for a metal's passage through a known opening. Against related measurements, mostly on supported sheets or bulk crystals, r²SCAN+rVV10 missed two of our marks. Taking a top under the free atom's energy plus 0.3 eV as passable, it gave 4 of 5 reported outcomes (3 of them inferred with DFT's help), but not the only one that was blocked, Au at bilayer silica. For K on graphene it gave a binding 46% (0.46 eV) stronger, and a height just over 7% lower, than those on graphite, against marks of 25% and 7%. It met our marks on 6 bond lengths in graphene's holes (1.2% off on average; 4 are EXAFS fits of N-doped carbon powders) and on adatoms' sites and magnetism (5 of 6 right, but not Co's site).", "known_errors": "The search can miss a lower path or minimum. A second one, with other random starts and twice the effort, moved 5 of 58 random cases' barriers by over 0.1 eV: one down by 0.4 eV (53%), and four up by 8 to 14%. Another learned potential led DFT to a barrier over 0.1 eV lower in 2 of 27 (by 4 to 5%), and to such a deeper minimum in 1 of 28 (by 7% of its binding). Cells about twice as large moved 10 barriers by 0.05 eV on average (1.5% of their mean, but 45% of the smallest), and their binding energies by up to 7%, though the cases that depend most on the k-mesh weren't among them. In 4 cases VASP, on the same structures, differed by up to 0.02 eV in the barrier (at most 8%) and up to 0.13 eV in the binding energy (29% of that one).", "definitions": "A minimum counts if the guest has pulled none of the sheet's atoms from its place and lies within 4.3 Å of the defect's axis, or else only where no other was found. A landing is the lowest such one that an atom dropped from that side relaxed into, which can lie within the sheet, or at which the proposed paths stopped at over 0.5 Å from the middle on that side, if the way from there has the same top. A barrier is the path's top over that landing, so it leaves out the energy to get away again afterwards. The binding energy is the free atom's and the empty sheet's, less that of the deepest minimum that counts, which needn't lie on the path. A height is over the sheet's middle plane, as that lies about the atom. The solid metal is bcc Cs.", "empty_sheet": {"cell": "B33N33H6", "unstrained_lattice_constant_A": 2.499, "faces_are_alike": true, "widest_straight_channel_radius_to_the_nuclei_A": 1.73, "buckling_A": 0.03, "cell_moment_muB": {"r²SCAN+rVV10": 0.0, "HSE06+rVV10": 0.0, "rev-vdW-DF2": 0.0, "RPBE": 0.0}, "highest_filled_and_lowest_empty_level_from_the_upper_vacuum_eV": {"r²SCAN+rVV10": [-6.09, -1.19], "HSE06+rVV10": [-6.64, -1.07]}, "about": "This is the lowest form that was found from starts near the plain cut. One whose atoms have hopped to other sites could be lower.", "largest_move_as_the_opening_relaxed_A": 0.18}, "free_atom_moment_muB": {"r²SCAN+rVV10": 1.0, "HSE06+rVV10": 1.0, "rev-vdW-DF2": 1.0, "RPBE": 1.0}, "energies": {"barrier_from_above_eV": {"r²SCAN+rVV10": 2.63, "HSE06+rVV10": 2.81, "rev-vdW-DF2": 2.64, "RPBE": 2.6}, "binding_energy_eV": {"r²SCAN+rVV10": 0.28, "HSE06+rVV10": 0.26, "rev-vdW-DF2": 0.3, "RPBE": -0.06}, "top_over_the_free_atom_eV": {"r²SCAN+rVV10": 2.34, "HSE06+rVV10": 2.54, "rev-vdW-DF2": 2.34, "RPBE": 2.66}, "deepest_minimum_over_the_solid_metal_eV": {"r²SCAN+rVV10": 0.49}, "top_over_the_solid_metal_eV": {"r²SCAN+rVV10": 3.12}, "deepest_minimum_over_an_adatom_on_the_perfect_sheet_eV": {"r²SCAN+rVV10": 0.0, "HSE06+rVV10": 0.02, "rev-vdW-DF2": 0.0, "RPBE": -0.04}, "top_over_an_adatom_on_the_perfect_sheet_eV": {"r²SCAN+rVV10": 2.62, "HSE06+rVV10": 2.83, "rev-vdW-DF2": 2.64, "RPBE": 2.56}}, "agreement": {"barrier_from_above": "The 4 functionals span 0.21 eV (8% of r²SCAN+rVV10's value), and agree on the sign.", "binding_energy": "The 4 functionals span 0.36 eV (129% of r²SCAN+rVV10's value), and differ in sign.", "top_over_the_free_atom": "The 4 functionals span 0.32 eV (14% of r²SCAN+rVV10's value), and agree on the sign."}, "rates": {"about": "log₁₀ of the passages a second of an atom at the upper landing, by Arrhenius's law with an assumed, and not calculated, attempt frequency of 10¹³ per second. It leaves out getting away on the far side, and the atom's leaving by easier ways.", "at_100_C": {"r²SCAN+rVV10": -22.5, "HSE06+rVV10": -25.0, "rev-vdW-DF2": -22.7, "RPBE": -22.1, "spread_in_decades": 2.8}, "at_400_C": {"r²SCAN+rVV10": -6.7, "HSE06+rVV10": -8.0, "rev-vdW-DF2": -6.8, "RPBE": -6.5, "spread_in_decades": 1.6}}, "landing_from_above": {"height_A": 3.22, "nearest_neighbours_A": {"H": [3.39], "N": [3.44]}, "guest_hirshfeld_moment_muB": 0.69, "guest_bader_charge_e": 0.24, "largest_move_of_a_sheet_atom_A": 0.28, "cell_moment_muB": {"r²SCAN+rVV10": 1.0, "HSE06+rVV10": 1.0, "rev-vdW-DF2": 1.0, "RPBE": 1.0}, "highest_filled_and_lowest_empty_level_from_the_upper_vacuum_eV": {"r²SCAN+rVV10": [-2.28, -1.63], "HSE06+rVV10": [-2.32, -1.74]}}, "top_of_the_path": {"height_A": 0.12, "nearest_neighbours_A": {"H": [2.5, 2.5, 2.57, 2.57, 2.63, 2.73], "B": [2.94, 3.2, 3.2], "N": [3.03, 3.03, 3.32]}, "guest_hirshfeld_moment_muB": 0.17, "guest_bader_charge_e": 0.75, "largest_move_of_a_sheet_atom_A": 1.91, "cell_moment_muB": {"r²SCAN+rVV10": 1.0, "HSE06+rVV10": 1.0, "rev-vdW-DF2": 1.0, "RPBE": 1.0}, "highest_filled_and_lowest_empty_level_from_the_upper_vacuum_eV": {"r²SCAN+rVV10": [-1.87, -1.36], "HSE06+rVV10": [-2.05, -1.21]}, "energy_of_bending_the_sheet_alone_eV": 2.15}, "path": {"about": "From above to below, in r²SCAN+rVV10. Energies count from the landing from above, and the images' include the smearing's entropy.", "steps": [{"minimum_eV": 0.0, "height_A": 3.22, "nearest_neighbours_A": {"H": [3.39], "N": [3.44]}}, {"hop": "climbed", "top_eV": 0.01, "images_height_A": [3.22, 3.12, 2.92, 2.88, 2.85], "images_eV": [0.0, 0.0, 0.01, 0.01, 0.01], "images_cell_moment_muB": [1.0, 1.0, 1.0, 1.0, 1.0]}, {"minimum_eV": 0.01, "height_A": 2.85, "nearest_neighbours_A": {"H": [3.3, 3.31, 3.32], "B": [4.06, 4.06, 4.08]}}, {"hop": "climbed", "top_eV": 2.63, "images_height_A": [2.85, 3.06, 2.67, 1.9, 0.12, -1.84, -2.15, -3.01, -2.85], "images_eV": [0.01, 0.05, 0.21, 1.23, 2.63, 1.18, 0.4, 0.02, 0.01], "images_cell_moment_muB": [1.0, 1.0, 1.0, 1.0, 1.0, 1.0, 1.0, 1.0, 1.0]}, {"minimum_eV": 0.01, "height_A": -2.85, "nearest_neighbours_A": {"H": [3.3, 3.31, 3.32], "B": [4.06, 4.06, 4.08]}}, {"hop": "a copy of another by symmetry", "top_eV": 0.01, "images_height_A": [-2.85, -2.88, -2.92, -3.12, -3.22], "images_eV": [0.01, 0.01, 0.01, 0.0, 0.0], "images_cell_moment_muB": [1.0, 1.0, 1.0, 1.0, 1.0]}, {"minimum_eV": 0.0, "height_A": -3.22, "nearest_neighbours_A": {"H": [3.39], "N": [3.44]}}], "crosses_this_far_from_the_axis_A": 0.2}, "structures": {"about": "Cartesian positions in Å, from r²SCAN+rVV10, of the guest and of 24 of the sheet's atoms about its way.", "cell": [[14.996, 0.0, 0.0], [-7.498, 12.987, 0.0], [0.0, 0.0, 14.0]], "empty": ["B -1.25 3.62 0.00", "N 0.00 2.95 0.00", "B 2.51 -2.89 0.01", "N 2.56 -1.48 0.01", "B 2.53 1.46 0.01", "N 3.75 0.73 0.01", "B 1.25 3.62 0.00", "N 2.51 2.89 0.01", "B 3.76 -0.72 0.01", "N -3.75 0.73 -0.01", "B -2.51 -2.89 -0.01", "N -1.25 -3.62 -0.01", "B -3.76 -0.72 -0.01", "N -2.56 -1.48 -0.02", "B -2.53 1.46 -0.01", "N -2.51 2.89 0.00", "B 0.00 -2.92 0.00", "N 1.25 -3.62 0.00", "H 0.00 -1.73 -0.01", "H -1.69 -0.97 -0.02", "H -1.50 0.86 -0.01", "H 0.00 1.95 0.01", "H 1.50 0.86 0.01", "H 1.69 -0.97 0.02"], "landing_from_above": ["Cs 0.00 1.85 3.11", "B -1.26 3.62 -0.10", "N 0.00 2.95 -0.14", "B 2.51 -2.89 0.05", "N 2.56 -1.48 0.04", "B 2.53 1.46 -0.02", "N 3.75 0.73 -0.01", "B 1.26 3.62 -0.10", "N 2.51 2.89 -0.07", "B 3.76 -0.73 0.02", "N -3.75 0.73 -0.01", "B -2.51 -2.89 0.04", "N -1.25 -3.62 0.05", "B -3.76 -0.73 0.01", "N -2.56 -1.48 0.03", "B -2.53 1.46 -0.03", "N -2.51 2.89 -0.07", "B 0.00 -2.92 0.05", "N 1.25 -3.62 0.05", "H 0.00 -1.72 0.04", "H -1.68 -0.98 0.04", "H -1.49 0.86 -0.02", "H 0.00 1.96 -0.27", "H 1.49 0.86 -0.02", "H 1.68 -0.98 0.05"], "top_of_the_path": ["Cs -0.14 0.08 0.04", "B -1.27 3.66 -0.53", "N 0.04 3.03 -0.62", "B 2.52 -2.93 0.68", "N 2.62 -1.51 0.97", "B 2.62 1.57 0.70", "N 3.79 0.75 0.57", "B 1.26 3.63 -0.15", "N 2.50 2.88 0.10", "B 3.79 -0.72 0.68", "N -3.79 0.70 -0.69", "B -2.51 -2.91 -0.15", "N -1.24 -3.61 0.10", "B -3.80 -0.73 -0.53", "N -2.60 -1.55 -0.62", "B -2.53 1.46 -0.97", "N -2.50 2.93 -0.69", "B -0.06 -3.05 0.70", "N 1.25 -3.66 0.57", "H -0.17 -2.10 1.40", "H -1.88 -1.20 -1.22", "H -1.81 1.05 -1.88", "H 0.10 2.23 -1.22", "H 1.73 1.19 1.41", "H 1.83 -1.06 1.37"]}, "run_times": ["relaxation with r²SCAN+rVV10 in our DFT code (2 atoms): 4 s on 8 vCPUs (AMD EPYC).", "starting structures, relaxed by the learned potential PET-MAD-S 1.6 (72 atoms): 82 s on 4 vCPUs (AMD EPYC).", "r²SCAN+rVV10 relaxations in our DFT code, with searches for lower electronic states, 10 runs (72 to 73 atoms): 33 to 231 s each on 16 vCPUs (AMD EPYC, Intel Xeon).", "a search for resting places and paths, by the learned potential PET-MAD-S 1.6 (73 atoms): 541 s on 8 vCPUs (Intel Xeon).", "r²SCAN+rVV10 climbing elastic band in our DFT code, with a search for lower electronic states at its top, 2 runs (73 atoms): 387 to 1,638 s each on 16 vCPUs (Intel Xeon).", "single points in our DFT code, with searches for lower electronic states, by r²SCAN+rVV10, rev-vdW-DF2, RPBE, 4 runs (1 to 73 atoms): 53 to 184 s each on 16 vCPUs (AMD EPYC).", "HSE06+rVV10 single point in our DFT code, started from r²SCAN+rVV10's, with searches for lower electronic states, 2 runs (73 atoms): 18 to 31 s each on one H100.", "single points in our DFT code, with searches for lower electronic states, by r²SCAN+rVV10 (72 atoms): 31 s on 16 vCPUs (Intel Xeon).", "HSE06+rVV10 single point in our DFT code, started from r²SCAN+rVV10's, with searches for lower electronic states, 2 runs (1 to 72 atoms): 12 to 22 s each on one H200.", "r²SCAN+rVV10 relaxation of the solid metal in our DFT code (1 atoms): 27 s on 8 vCPUs (AMD EPYC)."]}